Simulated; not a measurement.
{"formula": "Cs2Co3RhF12", "space_group": "C2/m", "property": "magnetic ground state among collinear orders", "method": {"name": "r²SCAN+U (U = 2.3 eV on Co)", "program": "dft", "known_error": "On oxides and halides with a U in our tests, it told rightly whether a magnet has a net moment or is an antiferromagnet in 158 of 184, missed measured ordered moments by 0.3 μB on average, and gave an order to 10 of 11 that really have none. Its competing phases and elements may have used any of our builds. Put on one zero, their energies agreed within 0.13 meV per atom in nine of ten, but about one magnetic run in fifty ended in another state."}, "notes": ["The moments are spins alone, and a site's is that within a sphere whose radius is about 0.4 of its atom's shortest bond.", "A label such as Co2 counts that element's sites, in the structure's order.", "The polarisation is averaged over about 0.1 eV.", "Moments that are too large can reverse the polarisation's sign, as they do in iron.", "With a U, an order of the d orbitals can distort a crystal far more than it really does."], "caution": "Some of these results are doubtful; see the notes after them.", "structure": {"cell": {"a": 12.696, "b": 7.328, "c": 7.405, "beta": 125.09}, "sites": [["Cs", "4i", 0.3789, 0, 0.64], ["Co", "2a", 0, 0, 0], ["Co", "4e", 0.25, 0.25, 0], ["Rh", "2c", 0, 0, 0.5], ["F", "4i", 0.0702, 0, 0.3222], ["F", "4i", 0.3165, 0, 0.0632], ["F", "8j", 0.1233, 0.1936, 0.0676], ["F", "8j", 0.125, 0.1969, 0.6719]], "relaxed_in": "r²SCAN+U (U = 2.3 eV on Co)", "starting_structure": "a calculated one from the Alexandria database"}, "values": {"magnetic_order": "ferrimagnetic", "kind_of_order_is_decided_in_this_method": false, "net_moment_μB_per_formula_unit": 2.96, "magnetisation_T": 0.12, "site_moments_μB": {"Co2": 2.75, "Co1": -2.86, "Rh": -0.04, "F2": 0.1, "F4": 0.03, "F1": -0.05}, "spin_polarisation_at_fermi_level_percent": 3, "list_of_orders": [{"order": "the ground state's order (spins opposed in none of the Co2–Co2 pairs at 3.66 Å, all of the Co1–Co2 pairs at 3.67 Å and none of the Co2–Co2 pairs at 6.41 Å)", "energy_meV_per_magnetic_atom": -11.7}, {"order": "spins opposed in none of the Co2–Co2 pairs at 3.66 Å, all of the Co1–Co2 pairs at 3.67 Å and all of the Co2–Co2 pairs at 6.41 Å", "energy_meV_per_magnetic_atom": -7.9}, {"order": "spins opposed in none of the Co2–Co2 pairs at 3.66 Å, half of the Co1–Co2 pairs at 3.67 Å and none of the Co2–Co2 pairs at 6.41 Å", "energy_meV_per_magnetic_atom": -1.3}, {"order": "parallel spins", "energy_meV_per_magnetic_atom": 0}, {"order": "spins opposed in all of the Co2–Co2 pairs at 3.66 Å, half of the Co1–Co2 pairs at 3.67 Å and all of the Co2–Co2 pairs at 6.41 Å", "energy_meV_per_magnetic_atom": 0.7}]}, "ground_state": {"method": "r²SCAN+U", "program": "dft", "energy_above_hull_meV_per_atom": 7}, "notes_on_the_results": {"notes": ["By their coarse meshes of k-points, the list's energies can be several meV off.", "The crystal's structure is within 0.1 Å of space group R-3m.", "The crystal's relaxation began in space group R-3m with 18 atoms in the primitive cell, and didn't keep that symmetry.", "The magnetic order is undecided, since the lowest states are too close to rank with confidence. One of them has opposed spins and no net moment, and the values are for another. Spins are opposed in all of the Co1–Co2 pairs at 3.66 Å.", "This is the lowest state found from 13 collinear starts. The list's distances and energies, per Co, are from rougher runs with fewer k-points, on the structure relaxed from parallel spins. With the two compared states relaxed and with the full k-points, this state lies 13.2 meV per Co below parallel spins. The list leaves out further states, from +2.8 up.", "The electrons with a U may settle in several states, and this is the lowest that a search found in this cell. The orbitals with a U have less symmetry than the starting structure, and the atoms were free to follow. A run that starts from free atoms' orbitals, with high parallel spins, ends instead in another metallic state. That lies 3 meV per atom above the lowest state that a search of the orbitals finds, with both on a starting guess that a learned potential had relaxed and DFT hadn't.", "The ground state's Fermi level lies about 0.2 eV below a gap of about 2.0 eV, with 1 hole between them for every 18 atoms. It isn't a half-metal: the minority spin has a gap of 2.38 eV, but the Fermi level lies 0.09 eV below it.", "The crystal comes out as a metal with its U, which suits insulators: a U favours moments, and an order of charges or orbitals that would open a gap can be missed."]}}